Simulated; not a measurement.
{"material": "amorphous SiO₂/largely crystalline HfO₂ with an oxide layer of 75% B and 25% Ti", "family": "dipole layers between amorphous silica and largely crystalline hafnia", "design": {"dopant": "B", "codopant": "Ti", "share": 25}, "added_cations_1e14_per_cm2": {"B": 5.44, "Ti": 1.81}, "method": "Learned potentials made this structure. NEP89 quenched the two films, and PET-MAD relaxed them, and then, with every mass set to 25 u, melted the middle of the stack at 5000 K, held it at 3200 K for 4.5 ps, cooled it to 1400 K in 9 ps and then to 100 K, and relaxed it. r²SCAN at 500 eV (PAW, Γ point, dipole correction) then relaxed it for up to 12 steps, towards 0.12 eV/Å. Atoms tagged 0 stayed where the potentials put them, and those tagged 2 moved as one body. The undoped stacks' and crystalline oxides' values were calculated beforehand in the DFT code, with the same PAW files. A threshold shift is the vacuum step of a blank, which is the same stack with a layer of HfO₂, less this stack's.", "check_against_measurements": "This method missed its check: for six elements, differences between mean shifts were 0.32 V off, where 0.25 was allowed and predicting no change gives 0.44. That supports a large change's direction, and not its size. The other quantities are unchecked. No measured shift was compared for B. Measured with Ti alone, in other stacks: about +0.25 V for 1 nm of its oxide (Maeng et al., Applied Physics Letters 96, 082905, 2010).", "limits": "There is no silicon channel, gate metal or fixed charge, and the layer was put at the interface by hand. The potentials have no explicit long-range electrostatics. PET-MAD's energies favour large dipoles more than r²SCAN's do, so it probably exaggerates differences between layers. The slab's free faces can set its gap. The melt's height is fixed by an assumed volume for each oxide, which the added thickness mostly repeats.", "note": "This is one small glass. Its step scatters from glass to glass by 0.6 to 1.2 V, depending on the layer, so only the mean of many is a prediction. A state's shares are as the DFT code divides it among the atoms, and another division would give other shares.", "zero_of_the_shifts": "The blank only adds HfO₂ to HfO₂, which should shift nothing, yet its vacuum step lies 0.26 ± 0.05 V from that of the stack with no layer, for an unknown cause. So the zero of these shifts is unsure by about that much, and those from the blank were mostly more negative than the measured ones. This layer's mean shift is negative from the blank and positive from the stack with no layer, so the calculation doesn't show which way it moves a threshold.", "threshold_shift_of_all_cells_V": {"mean": -0.088, "standard_error": 0.072, "cells": 128, "mean_from_the_stack_with_no_layer": 0.177}, "r2SCAN": {"vacuum_step_hafnia_less_silica_eV": -0.968, "slab_gap_eV": 2.994, "highest_filled_state_shares": {"O": 0.94, "Si": 0.0, "Hf": 0.05, "B": 0.01, "Ti": 0.0}, "lowest_empty_state_shares": {"O": 0.22, "Si": 0.02, "Hf": 0.0, "B": 0.01, "Ti": 0.75}, "threshold_shift_V": -0.692, "largest_force_left_eV_per_angstrom": 0.483, "dopants": {"B": {"effective_coordination_number": 3.14, "oxygen_bond_angstrom": 1.395, "share_of_its_oxygens_on_Si": 0.18, "share_of_its_oxygens_on_Hf": 0.71}, "Ti": {"effective_coordination_number": 3.97, "oxygen_bond_angstrom": 1.852, "share_of_its_oxygens_on_Si": 0.4, "share_of_its_oxygens_on_Hf": 0.6}}, "Si_O_Si_bridges": 43, "oxygens_on_one_Si": 10, "O_O_bonds": 0}, "structure_from_the_learned_potentials": {"cell_angstrom": [10.5, 10.5, 29.0], "elements": "O O O O O O Si O O O O Si O Si O O O O O O Si Si O O O Si O O Si Si O O Si O O O Si Si O O O Si O Si O Si O O O O O Si Si Si O O Si Si O Si O Si O Si O O O Si O O O Si O Hf Hf O O Hf O Hf Hf O O Hf O O Hf O O O O O Hf Hf Hf O O O O O O Hf O Hf O O O Hf O Hf O Hf Hf Hf O O Hf O O O O O O Hf O O O O O O O O Hf O O O Hf Hf O O Hf Hf O O O B O B O O O B O O O O B B Ti Ti O B O O O", "tags": "011100101001001010101011100101000010110010110100011001110010010011011101122211221122222221111111222122221222111221111121211112221121122121222111111111111111111111111", "positions_angstrom": [[5.513, 0.102, 5.68], [9.924, 0.572, 9.991], [10.234, 5.862, 12.133], [5.94, 7.123, 10.677], [1.048, 9.253, 6.443], [4.401, 6.578, 8.568], [4.343, 3.512, 9.788], [0.268, 1.223, 5.639], [5.147, 10.406, 12.793], [9.171, 1.807, 7.625], [7.974, 6.078, 5.511], [4.914, 9.772, 14.296], [6.774, 4.021, 6.489], [9.333, 6.546, 8.252], [7.682, 10.3, 12.464], [2.059, 8.61, 8.757], [8.993, 8.128, 12.149], [5.366, 3.629, 8.57], [9.334, 6.737, 9.851], [2.837, 3.448, 9.13], [5.004, 7.753, 9.518], [8.251, 4.642, 6.289], [5.183, 4.615, 10.749], [7.714, 5.696, 11.645], [6.115, 10.275, 15.334], [6.03, 10.327, 8.694], [4.247, 4.987, 6.526], [6.264, 0.216, 10.267], [10.263, 1.562, 8.777], [2.313, 8.422, 10.321], [8.074, 7.434, 7.698], [4.642, 2.486, 6.272], [9.298, 1.867, 6.005], [9.106, 3.44, 5.567], [10.254, 0.073, 12.389], [2.879, 0.58, 6.179], [6.362, 0.497, 11.898], [1.312, 5.797, 11.849], [4.71, 0.629, 8.153], [7.489, 8.835, 5.584], [3.484, 10.269, 14.848], [4.408, 0.924, 6.563], [1.782, 7.002, 10.87], [0.624, 0.408, 11.113], [7.22, 0.104, 7.64], [1.953, 5.889, 14.833], [5.75, 8.758, 8.457], [9.016, 5.047, 7.678], [2.831, 7.26, 6.623], [1.534, 1.752, 11.051], [1.629, 9.658, 11.037], [1.318, 0.357, 6.559], [1.547, 7.996, 7.35], [1.578, 3.134, 10.177], [2.119, 5.849, 13.214], [1.641, 4.376, 11.177], [7.268, 7.373, 6.264], [4.265, 6.544, 6.946], [5.464, 5.266, 12.95], [5.257, 3.793, 6.958], [1.049, 0.831, 8.096], [6.113, 5.757, 11.507], [5.643, 7.14, 6.304], [7.098, 10.354, 6.028], [4.188, 2.473, 11.033], [3.917, 8.513, 10.436], [0.276, 7.023, 7.632], [9.062, 9.606, 12.857], [3.473, 5.747, 15.315], [0.224, 3.04, 9.294], [8.124, 0.929, 5.367], [9.021, 6.658, 11.45], [7.372, 6.152, 14.546], [0.496, 1.888, 23.203], [0.497, 7.143, 23.201], [5.749, 3.041, 23.624], [0.575, 6.196, 17.767], [5.699, 4.007, 17.917], [9.25, 8.293, 23.626], [9.248, 9.728, 22.097], [0.566, 0.492, 19.415], [0.531, 9.77, 16.154], [2.242, 8.291, 23.627], [7.496, 7.144, 23.206], [7.496, 0.639, 21.616], [3.996, 0.639, 21.614], [2.247, 4.477, 22.104], [5.747, 8.292, 23.633], [9.247, 5.85, 23.574], [5.704, 4.829, 19.94], [9.537, 1.805, 19.091], [9.229, 10.032, 19.955], [5.301, 6.323, 14.784], [2.155, 0.763, 15.963], [7.633, 0.638, 19.271], [9.043, 7.339, 19.622], [7.5, 3.365, 21.809], [3.997, 5.89, 21.619], [0.5, 5.882, 21.621], [4.369, 2.524, 18.634], [0.498, 3.356, 21.812], [3.996, 7.141, 23.205], [5.744, 0.601, 23.571], [2.246, 9.726, 22.096], [2.18, 1.934, 19.934], [0.497, 8.606, 21.803], [2.249, 5.849, 23.575], [5.748, 4.482, 22.1], [3.062, 2.593, 16.095], [3.94, 0.805, 19.506], [5.396, 8.834, 17.076], [5.746, 9.729, 22.102], [9.25, 4.479, 22.103], [7.3, 6.407, 19.656], [5.638, 7.389, 19.568], [9.474, 4.701, 19.939], [2.421, 3.343, 18.465], [5.762, 10.487, 19.897], [2.245, 3.038, 23.632], [3.384, 8.181, 18.237], [3.997, 3.364, 21.815], [0.994, 4.657, 15.332], [3.825, 4.934, 18.043], [3.954, 6.281, 19.525], [2.156, 4.729, 19.941], [9.246, 0.598, 23.57], [3.998, 8.612, 21.816], [0.496, 0.632, 21.618], [7.6, 5.091, 18.119], [0.894, 8.78, 18.548], [7.496, 5.891, 21.622], [4.207, 2.908, 14.001], [0.128, 7.861, 16.769], [9.247, 3.04, 23.629], [5.745, 5.85, 23.574], [7.219, 10.347, 17.485], [7.497, 1.895, 23.199], [0.3, 6.48, 19.662], [7.496, 8.613, 21.815], [2.245, 0.596, 23.568], [3.996, 1.891, 23.2], [9.056, 3.595, 18.354], [2.42, 9.805, 19.929], [2.187, 7.373, 19.978], [8.714, 7.44, 16.615], [4.194, 9.134, 17.618], [9.398, 9.622, 14.457], [10.44, 10.346, 15.037], [7.213, 2.58, 18.501], [3.736, 10.428, 17.631], [5.338, 3.328, 16.042], [4.209, 2.957, 15.413], [5.009, 8.152, 14.194], [1.209, 7.25, 15.252], [9.266, 4.439, 16.321], [1.413, 1.233, 17.753], [0.168, 4.331, 16.343], [2.206, 8.548, 19.138], [7.885, 5.916, 16.192], [5.062, 3.246, 12.469], [6.452, 2.115, 12.25], [6.28, 9.858, 16.634], [0.569, 1.006, 14.718], [0.56, 3.648, 17.488], [5.994, 5.886, 16.621]]}, "structure_after_r2SCAN": {"cell_angstrom": [10.5, 10.5, 29.0], "elements": "O O O O O O Si O O O O Si O Si O O O O O O Si Si O O O Si O O Si Si O O Si O O O Si Si O O O Si O Si O Si O O O O O Si Si Si O O Si Si O Si O Si O Si O O O Si O O O Si O Hf Hf O O Hf O Hf Hf O O Hf O O Hf O O O O O Hf Hf Hf O O O O O O Hf O Hf O O O Hf O Hf O Hf Hf Hf O O Hf O O O O O O Hf O O O O O O O O Hf O O O Hf Hf O O Hf Hf O O O B O B O O O B O O O O B B Ti Ti O B O O O", "tags": "011100101001001010101011100101000010110010110100011001110010010011011101122211221122222221111111222122221222111221111121211112221121122121222111111111111111111111111", "positions_angstrom": [[5.513, 0.102, 5.68], [10.004, 0.692, 10.088], [10.266, 6.018, 12.219], [5.987, 7.079, 10.645], [1.048, 9.253, 6.443], [4.401, 6.578, 8.568], [4.334, 3.493, 9.784], [0.268, 1.223, 5.639], [5.491, 10.301, 12.776], [9.171, 1.807, 7.625], [7.974, 6.078, 5.511], [5.198, 9.715, 14.285], [6.774, 4.021, 6.489], [9.333, 6.546, 8.252], [8.039, 10.591, 12.242], [2.059, 8.61, 8.757], [8.826, 8.147, 12.108], [5.366, 3.629, 8.57], [9.377, 6.742, 9.85], [2.837, 3.448, 9.13], [5.033, 7.736, 9.515], [8.251, 4.642, 6.289], [5.149, 4.616, 10.74], [7.77, 5.626, 11.551], [6.412, 10.241, 15.286], [6.03, 10.327, 8.694], [4.247, 4.987, 6.526], [6.332, 0.241, 10.234], [10.263, 1.562, 8.777], [2.385, 8.664, 10.32], [8.074, 7.434, 7.698], [4.642, 2.486, 6.272], [9.298, 1.867, 6.005], [9.106, 3.44, 5.567], [10.631, -0.302, 12.268], [2.879, 0.58, 6.179], [6.564, 0.547, 11.838], [1.315, 6.012, 11.787], [4.71, 0.629, 8.153], [7.489, 8.835, 5.584], [3.762, 10.239, 14.793], [4.408, 0.924, 6.563], [1.681, 7.461, 11.139], [0.794, 0.592, 11.12], [7.22, 0.104, 7.64], [2.201, 5.683, 14.655], [5.75, 8.758, 8.457], [9.016, 5.047, 7.678], [2.831, 7.26, 6.623], [1.4, 2.112, 11.212], [2.048, 10.168, 10.728], [1.318, 0.357, 6.559], [1.547, 7.996, 7.35], [1.499, 3.341, 10.114], [2.255, 5.644, 13.02], [1.496, 4.817, 10.728], [7.268, 7.373, 6.264], [4.265, 6.544, 6.946], [5.599, 5.204, 12.927], [5.257, 3.793, 6.958], [1.049, 0.831, 8.096], [6.165, 5.704, 11.46], [5.643, 7.14, 6.304], [7.098, 10.354, 6.028], [4.202, 2.457, 11.029], [3.978, 8.51, 10.44], [0.276, 7.023, 7.632], [9.198, 9.613, 12.749], [3.729, 5.558, 15.115], [0.22, 3.077, 9.178], [8.124, 0.929, 5.367], [9.019, 6.673, 11.444], [7.607, 6.014, 14.461], [0.801, 1.908, 23.127], [0.801, 7.163, 23.125], [6.054, 3.061, 23.548], [0.936, 6.094, 17.676], [6.026, 4.011, 17.866], [9.555, 8.312, 23.55], [9.552, 9.748, 22.021], [0.815, 0.415, 19.294], [0.914, 9.529, 15.716], [2.546, 8.31, 23.551], [7.801, 7.164, 23.13], [7.8, 0.658, 21.54], [4.3, 0.658, 21.538], [2.551, 4.497, 22.028], [6.052, 8.312, 23.558], [9.552, 5.87, 23.498], [6.022, 4.859, 19.855], [9.813, 1.796, 19.088], [9.502, 9.994, 19.871], [5.564, 6.256, 14.775], [2.323, 0.734, 15.79], [7.928, 0.633, 19.21], [9.378, 7.3, 19.514], [7.804, 3.385, 21.734], [4.301, 5.91, 21.543], [0.804, 5.901, 21.546], [4.69, 2.596, 18.625], [0.803, 3.375, 21.736], [4.3, 7.161, 23.13], [6.048, 0.62, 23.495], [2.55, 9.746, 22.02], [2.418, 1.911, 19.606], [0.801, 8.625, 21.727], [2.554, 5.868, 23.5], [6.053, 4.501, 22.024], [3.285, 2.563, 16.154], [4.24, 0.842, 19.426], [5.708, 8.835, 17.045], [6.051, 9.749, 22.026], [9.555, 4.499, 22.027], [7.628, 6.405, 19.572], [5.98, 7.424, 19.525], [9.8, 4.681, 19.863], [2.767, 3.473, 18.359], [6.06, 10.502, 19.838], [2.549, 3.057, 23.556], [3.687, 8.202, 18.163], [4.302, 3.384, 21.739], [1.264, 4.453, 15.19], [4.157, 5.012, 17.972], [4.294, 6.346, 19.471], [2.465, 4.76, 19.872], [9.55, 0.618, 23.494], [4.302, 8.632, 21.741], [0.8, 0.651, 21.542], [7.941, 5.072, 18.041], [1.199, 8.698, 18.417], [7.8, 5.911, 21.546], [4.343, 2.812, 14.02], [0.493, 7.751, 16.638], [9.552, 3.06, 23.553], [6.049, 5.87, 23.498], [7.55, 10.322, 17.423], [7.802, 1.914, 23.123], [0.642, 6.455, 19.568], [7.8, 8.632, 21.739], [2.55, 0.616, 23.492], [4.3, 1.91, 23.124], [9.373, 3.556, 18.298], [2.694, 9.806, 19.839], [2.505, 7.388, 19.918], [9.082, 7.346, 16.441], [4.51, 9.162, 17.577], [9.469, 9.702, 14.35], [10.64, 10.288, 14.841], [7.517, 2.575, 18.418], [4.083, 10.465, 17.597], [5.549, 3.359, 15.997], [4.408, 2.934, 15.424], [5.278, 8.092, 14.207], [1.491, 7.041, 15.112], [9.567, 4.332, 16.235], [1.421, 0.846, 17.502], [0.456, 4.163, 16.229], [2.504, 8.548, 19.058], [8.206, 5.833, 16.094], [5.102, 3.23, 12.458], [6.512, 2.161, 12.179], [6.598, 9.839, 16.588], [0.692, 1.017, 14.608], [0.872, 3.508, 17.388], [6.31, 5.894, 16.592]]}, "run_times": ["melt and quench of 2 cells with the learned potential PET-MAD, 64 runs (165 atoms): 2,406 to 5,073 s each on 4 vCPUs (AMD EPYC, Intel Xeon).", "r²SCAN relaxation, 128 runs (165 atoms): 118 to 1,093 s each on 16 vCPUs (AMD EPYC, Intel Xeon).", "HSE06 single point, 4 runs (165 atoms): 463 to 652 s each on 16 vCPUs (AMD EPYC, Intel Xeon)."]}